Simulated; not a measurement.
{"formula": "CuIn3P2Te2", "space_group": "P-4m2", "property": "Seebeck coefficient against doping and temperature", "of": {"carriers": "electrons"}, "method": {"name": "Boltzmann equation at a constant relaxation time, on r²SCAN's bands with spin–orbit coupling and without rVV10", "program": "The DFT code and BoltzTraP2 26.3.1", "known_error": "In our tests on 18 doped crystals with gaps under 1 eV in r²SCAN, it missed 76 measured coefficients by 24 μV/K in the median, and nine in ten by under 100. Our checks add no k-points between the lines that a note describes, so a value can occasionally be off by several times what they show, above all where many bands cross near an edge, as in a supercell."}, "notes": ["The undoped values hang on the gap, and the coefficient above all on the assumption that electrons and holes have the same relaxation time. At 300 K they hold only for a perfect crystal, since a real one's defects can outnumber so few carriers.", "Each mass is that of one parabolic band with as many electrons and the same conductivity or Seebeck coefficient. Those are of the electrons alone, and count the undoped crystal's own among them.", "The values without an axis are for grains of all orientations side by side.", "While one sign of carrier conducts, the coefficient depends on how the relaxation time changes with energy, and not on its length. The second set of values has scattering in proportion to the density of states, which in doped crystals missed measurements by more, nearly always falling short, and sometimes had the wrong sign.", "Doping only moves the Fermi level in the static crystal's bands, which is crude at 10²¹ per cm³. Phonon drag and polarons are left out, and whether the crystal can be so doped or so heated isn't calculated.", "The remaining notes are on the crystal's structure and ground state.", "The ground state's two gaps alone don't show whether spin–orbit coupling has inverted the bands.", "r²SCAN+rVV10 puts Cu's and Ag's filled d levels too high, so such a compound's gap is typically 0.6 to 1.1 eV too narrow, and can close.", "With spin–orbit coupling a gap in r²SCAN+rVV10 is usually too narrow, unless the bands are inverted, so it needn't be nearer the real one than the gap without."], "caution": "Some of these results are doubtful; see the notes after them.", "values": {"net_doping_per_cm3": [1e+18, 1e+19, 1e+20, 1e+21], "seebeck_coefficient_microvolt_per_K": {"300 K": [-139, -50, -47, null], "600 K": [-188, -107, -92, null], "900 K": [-144, -164, -134, null]}, "seebeck_coefficient_with_scattering_by_density_of_states_microvolt_per_K": {"300 K": [-78, -7, 9, null], "600 K": [-132, -24, 33, null], "900 K": [-110, -52, 32, null]}, "seebeck_coefficient_by_axis_microvolt_per_K": {"a": {"300 K": [-137, -49, -48, null], "600 K": [-177, -105, -95, null], "900 K": [-117, -161, -140, null]}, "c": {"300 K": [-144, -52, -44, null], "600 K": [-210, -109, -85, null], "900 K": [-206, -171, -123, null]}}, "conductivity_over_relaxation_time_1e18_per_ohm_m_s": {"300 K": [0.41, 2.6, 13, null], "600 K": [0.44, 2.4, 13, null], "900 K": [1.0, 2.2, 12, null]}, "conductivity_over_relaxation_time_by_axis_1e18_per_ohm_m_s": {"a": {"300 K": [0.42, 2.6, 13, null], "600 K": [0.46, 2.4, 13, null], "900 K": [1.1, 2.2, 12, null]}, "c": {"300 K": [0.38, 2.6, 13, null], "600 K": [0.42, 2.4, 12, null], "900 K": [0.95, 2.2, 11, null]}}, "undoped_seebeck_coefficient_microvolt_per_K": {"300 K": -283, "600 K": -164, "900 K": -130}, "undoped_seebeck_coefficient_with_scattering_by_density_of_states_microvolt_per_K": {"300 K": -365, "600 K": -178, "900 K": -118}, "undoped_seebeck_coefficient_by_axis_microvolt_per_K": {"a": {"300 K": -249, "600 K": -136, "900 K": -98}, "c": {"300 K": -372, "600 K": -231, "900 K": -208}}, "undoped_conductivity_over_relaxation_time_1e18_per_ohm_m_s": {"300 K": 0.011, "600 K": 0.27, "900 K": 0.97}, "undoped_conductivity_over_relaxation_time_by_axis_1e18_per_ohm_m_s": {"a": {"300 K": 0.012, "600 K": 0.28, "900 K": 1.0}, "c": {"300 K": 0.0091, "600 K": 0.23, "900 K": 0.85}}, "undoped_carriers_of_each_sign_per_cm3": {"300 K": 2e+16, "600 K": 6.9e+17, "900 K": 3.5e+18}, "fermi_level_above_the_conduction_band_bottom_eV": {"300 K": [0.06, 0.22, 0.5, null], "600 K": [0.03, 0.2, 0.48, null], "900 K": [0.05, 0.16, 0.43, null]}, "conductivity_mass_in_electron_masses": {"300 K": [0.069, 0.11, 0.21, null], "600 K": [0.086, 0.12, 0.22, null], "900 K": [0.12, 0.14, 0.24, null]}, "seebeck_mass_in_electron_masses": {"300 K": [0.055, 0.077, 0.34, null], "600 K": [0.066, 0.09, 0.35, null], "900 K": [0.1, 0.13, 0.38, null]}, "highest_power_factor_over_relaxation_time_1e10_W_per_m_K2_s": {"300 K": 2.9, "600 K": 12, "900 K": 27}, "doping_at_that_power_factor_per_cm3": {"300 K": 1e+20, "600 K": 1e+20, "900 K": 2e+20}, "seebeck_coefficient_at_that_power_factor_microvolt_per_K": {"300 K": -47, "600 K": -90, "900 K": -127}, "with_a_coefficient_of_at_least_100_microvolt_per_K": {"highest_power_factor_over_relaxation_time_1e10_W_per_m_K2_s": {"300 K": 0.79, "600 K": 2.9}, "doping_at_that_power_factor_per_cm3": {"300 K": 1e+18, "600 K": 1e+19}, "seebeck_coefficient_at_that_power_factor_microvolt_per_K": {"300 K": -128, "600 K": -100}}, "gap_of_these_bands_eV": 0.21}, "structure": {"cell": {"a": 4.262, "c": 12.137}, "sites": [["Cu", "1a", 0, 0, 0], ["In", "1d", 0, 0, 0.5], ["In", "2f", 0.5, 0.5, 0.2639], ["P", "2g", 0, 0.5, 0.3817], ["Te", "2g", 0, 0.5, 0.8845]], "relaxed_in": "r²SCAN+rVV10", "starting_structure": "a calculated one, made by putting other elements into a structure from the Materials Project or the Crystallography Open Database and relaxing it with the learned potential PET-OMat"}, "ground_state": {"method": "r²SCAN+rVV10", "program": "dft", "energy_above_hull_meV_per_atom": 12, "magnetic_order": "none"}, "notes_on_the_results": {"notes": ["The undoped crystal's own electrons and holes change the coefficient by 10 μV/K or more up to 10¹⁸ per cm³ at 600 K and up to 10¹⁹ at 900 K, and the second set's often at heavier doping and lower temperature too. Those values hang on the gap, and on giving electrons and holes the same relaxation time. r²SCAN usually makes a gap too narrow. HSE06 gives these bands a gap of 0.66 eV.", "The bands have a gap of 0.21 eV, against a gap of 0.32 eV without spin–orbit coupling.", "The sums count the calculated bands' states within 1.2 eV of the band edges, with BoltzTraP2's limit on the Fermi function's argument (fd._FD_XMAX) set to 60. For the second set, our script finds the mean squared velocity at each energy in bins of 0.005 meV, on up to eight randomly shifted k-meshes.", "BoltzTraP2 interpolated the bands from 348 k-points that symmetry leaves distinct, and misses further points near the edges by about 1 meV. The crystal's lattice planes lie up to 12.1 Å apart, so each k-point near a band edge was put on a line of 12 across the zone, at right angles to those planes. As a check, the sums were repeated with lines of half as many, and with a Fourier series that is smoother from one line to the next, and on a coarser mesh of the interpolated bands, each time with other random shifts. That changes the given tables of Seebeck coefficients and conductivities by 2% or less, with a coefficient's size taken as at least 86 μV/K and at most 500.", "A null Seebeck coefficient at one doping is where the Fermi level would lie over 0.5 eV beyond the gap, which wasn't calculated.", "The highest power factor is sought among the dopings of 10¹⁷ to 10²¹ per cm³ that give the coefficient the carriers' own sign, and leave the Fermi level within 0.5 eV of the gap. At 300, 600 and 900 K it is still rising at one of those limits. At 300 and 600 K its coefficient is under 100 μV/K in size, so the carriers' own conduction of heat would leave a poor thermoelectric."]}, "run_times": {"this_property": ["r²SCAN single point, 2 runs (8 atoms): 10 s (50 k-points) and 14 s (243 k-points) on 4 vCPUs (AMD EPYC).", "r²SCAN single point with band energies, 3 runs (8 atoms, 100 k-points): from 11 s (bands at 3 k-points) to 25 s (bands at 78 k-points) on 4 vCPUs (AMD EPYC), summing to 48 s.", "r²SCAN+SOC single point with band energies, 4 runs (8 atoms, 100 k-points): from 16 s (bands at 17 k-points) to 40 s (bands at 98 k-points) on 16 vCPUs (AMD EPYC), summing to 1.9 min.", "r²SCAN+SOC single point with band energies (8 atoms, 100 k-points, bands at 175 k-points): 4.9 min on 4 vCPUs (Intel Xeon).", "BoltzTraP2, band interpolation and Boltzmann transport, 4 runs (8 atoms, 12 bands): from 30 s to 63 s (both of those: 348 irreducible k-points) on 4 vCPUs (AMD EPYC), summing to 3.1 min.", "Together these used 67 vCPU-minutes."]}}